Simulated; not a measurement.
{"formula": "Rb2NaScAt6", "space_group": "Fm-3m", "property": "refractive index and optical absorption", "method": {"name": "r²SCAN with spin–orbit coupling, by independent particles, with the shift that would give HSE06's gap without the coupling, and without excitons, local fields or phonons", "program": "dft", "known_error": "In our tests it missed 15 measured gaps of compounds of Tl, Pb or Bi by 0.4 eV on average, mostly too low, and eight refractive indices were 4% too high."}, "notes": ["Each transition is smeared by 0.1 eV, which limits how well an onset is placed.", "The remaining notes are on the crystal's structure and ground state.", "Nearly all the compounds of At from which the hull is built are copies of like elements' compounds, so a missing competing phase is likelier than usual.", "Spin–orbit coupling, left out unless a result names it, is strong in At. In our r²SCAN tests it raised four astatides' formation energies by 0.2 eV per At atom, lowered KAtF₄'s by as much, and narrowed the astatides' gaps by up to 0.9 eV.", "The gap in r²SCAN+rVV10 is typically 20 to 30% too narrow, by our tests.", "With spin–orbit coupling a gap in r²SCAN+rVV10 is usually too narrow, so it needn't be nearer the real one than the gap without."], "caution": "Some of these results are doubtful; see the notes after them.", "structure": {"cell": {"a": 12.159}, "sites": [["Rb", "8c", 0.25, 0.25, 0.25], ["Na", "4a", 0, 0, 0], ["Sc", "4b", 0.5, 0.5, 0.5], ["At", "24e", 0.257, 0, 0]], "relaxed_in": "r²SCAN+rVV10", "starting_structure": "a guess, made by putting other elements into another crystal's structure, with its cell estimated from like compounds, by learned potentials and a fit to DFT's volumes"}, "values": {"refractive_index_at_long_wavelengths": 2.11, "electronic_permittivity": 4.45, "refractive_index_at_589_nm": 2.33, "abbe_number": null, "onset_of_direct_absorption_at_1_per_μm_eV": 2.5, "onset_above_band_gap_eV": 0.06, "onset_of_direct_absorption_at_10_per_μm_eV": 2.7, "direct_absorption_at_589_nm_per_μm": 0, "efficiency_of_an_ideal_solar_cell_0.5_μm_thick_by_direct_absorption_percent": 12.5}, "ground_state": {"method": "r²SCAN+rVV10", "program": "dft", "energy_above_hull_meV_per_atom": 45, "magnetic_order": "none"}, "notes_on_the_results": {"notes": ["Every transition is moved up by 0.73 eV, which without the coupling would make the least direct gap 2.91 eV, as in HSE06. The coupling narrows r²SCAN's least direct gap by 0.47 eV, to 1.72 eV, which the shift makes 2.44 eV. The band gap is taken as 2.44 eV too, since the change in r²SCAN's would leave the one in HSE06 at 2.45 eV, above that direct gap.", "Up to 9 eV, the mean ε₂, smoothed by 0.1 eV, has peaks of 3.5 at 2.9 eV, 3.8 at 4.1 eV and 4.9 at 7.0 eV.", "The index rises by 0.4185 from 656 to 486 nm, for an Abbe number of 3.2, which doesn't count, since the crystal absorbs at or near those wavelengths.", "Sunlight (AM1.5G) offers 6.9 mA/cm² above the band gap of 2.44 eV, of which a film 500 nm thick on a mirror, with no reflection at its front, absorbs 6.3. With only the radiative loss of a perfect absorber with that gap, a film's efficiency would be 12.5%.", "Without the coupling, by the same functional and shift, absorption would reach 1 per μm at 3.04 eV, which is 0.13 eV above its band gap of 2.91 eV; the index at 589 nm would be 2.18; the Abbe number would be 9.0; a film's efficiency would be 4.3%."]}, "run_times": {"this_property": ["r²SCAN single point, 2 runs (10 atoms): 11 s (3×3×3 k-mesh) and 23 s (5×5×5 k-mesh) on 4 vCPUs (Intel Xeon).", "r²SCAN single point with band energies, 2 runs (10 atoms, 3×3×3 k-mesh): 21 s (bands at 10 k-points) and 33 s (bands at 22 k-points) on 4 vCPUs (Intel Xeon).", "HSE06 single point with band energies (10 atoms, 3×3×3 k-mesh, bands at 3 k-points): 54 s on 16 vCPUs (Intel Xeon).", "r²SCAN+SOC single point with band energies (10 atoms, 3×3×3 k-mesh, with a search for the band edges over many further k-points): 4.5 min on 16 vCPUs (Intel Xeon).", "r²SCAN+SOC single point with independent-particle optics (10 atoms, 4×4×4 k-mesh, 20×20×20 k-mesh for the optics, 158 empty bands): 70 min on 32 vCPUs (Intel Xeon).", "r²SCAN single point with independent-particle optics (10 atoms, 4×4×4 k-mesh, 20×20×20 k-mesh for the optics, 79 empty bands): 7.4 min on 16 vCPUs (Intel Xeon).", "r²SCAN single point with independent-particle optics (10 atoms, 4×4×4 k-mesh, 79 empty bands, k·p interpolation between the k-points): 11 min on 4 vCPUs (Intel Xeon).", "Together these used 42 vCPU-hours."]}}